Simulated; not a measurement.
{"formula": "Cu2In2Te3S", "space_group": "C2", "property": "point defect", "of": {"defect": "Mg on Cu's site"}, "method": {"name": "HSE06 supercell at one k-point, with the atoms held where r²SCAN+rVV10 left them after a search in PBEsol, and corrected for its size", "program": "VASP 6.6.1, with our DFT code for the band gap and the permittivities, and pydefect 0.10.1 for the correction", "known_error": "Twenty donors' levels were 0.13 eV from measured ones on average, but the eight deeper than 0.1 eV were 0.3 off and the worst 1.2."}, "notes": ["Charges from +1 to −1 were calculated, in a supercell of 48 atoms whose images lie 11.3 Å apart. There, at one mean-value k-point, away from Γ, VASP relaxed eleven defect structures with PBEsol, and then, with r²SCAN+rVV10, the best at each charge that the defect held. A relaxation stops, often at its first step in the second functional, once it is predicted to gain under 4 meV more in the first or 8 meV in the second, and that gain is counted. One that runs out of steps may have up to 50 meV left. The size correction (after Kumagai and Oba) uses a static permittivity of 12.5 to 13.7 by axis, from our DFT code's perturbation theory with r²SCAN. That functional gives this crystal a direct gap of only 0.45 eV, so the permittivity is a rough one, from a coarse k-mesh that avoids the points of high symmetry.", "Only the nearest neighbours are listed, so longer bonds may be left out.", "A shallow level's depth isn't the hybrid's own, since the model takes its mass and permittivity from the study in r²SCAN.", "The remaining notes are on the crystal's structure and ground state.", "r²SCAN+rVV10 puts Cu's and Ag's filled d levels too high, so such a compound's gap is typically 0.6 to 1.1 eV too narrow, and can close.", "With spin–orbit coupling a gap in r²SCAN+rVV10 is usually too narrow, so it needn't be nearer the real one than the gap without."], "caution": "Some of these results are doubtful; see the notes after them.", "values": {"host_band_gap_eV": 0.99, "stable_charges": [1, 0], "transition_levels": [{"charges": "+1/0", "above_valence_band_eV": 0.99, "below_conduction_band_eV": 0.0, "kind": "shallow donor"}]}, "structure": {"cell": {"a": 13.473, "b": 6.014, "c": 6.04, "beta": 116.6}, "sites": [["Cu", "4c", 0.1131, 0, 0.8351], ["In", "4c", 0.1203, 0.4564, 0.3844], ["Te", "2a", 0, 0.759, 0], ["Te", "4c", 0.2492, 0.7257, 0.7884], ["S", "2b", 0, 0.2036, 0.5]], "relaxed_in": "r²SCAN+rVV10", "starting_structure": "a calculated one from the Open Quantum Materials Database"}, "ground_state": {"method": "r²SCAN+rVV10", "program": "our DFT code", "energy_above_hull_meV_per_atom": 20, "magnetic_order": "none"}, "notes_on_the_results": {"notes": ["VASP then ran HSE06 on two of the defect's structures and on the perfect cell, with the atoms held. Those are the states that were stable in r²SCAN or might become so, and the hybrid hasn't tested any other charge. The valence-band top is the perfect cell's highest level, moved by r²SCAN's step from its k-point to the true top, and the gap of 1.0 eV is HSE06's by our DFT code. These values leave out spin–orbit coupling, which narrows the ground state's gap by 0.12 eV.", "As the Fermi level rises through the gap, the defect's charge goes from +1 to 0. (+1/0) is shallow: no deeper state of its electron was found, and a hydrogen-like model with a calculated band mass of 0.098 free-electron masses binds it by under 0.01 eV. No negative state was found to be stable in the gap.", "Counting from the valence-band top, the study from r²SCAN+rVV10's energies, in the same gap, has (+1/0) shallow, under 0.01 eV from the conduction-band bottom by a hydrogen-like model.", "At a charge of +1, it has 1 S at 2.43 Å and 3 Te at 2.74 Å, where Cu had 1 S at 2.27 Å and 3 Te at 2.57 to 2.60 Å.", "In HSE06 some of the charge is in a band at a charge of 0, so that state is left out.", "At a charge of −1 the extra electrons spread widely from each of the search's usual starting structures that settled in PBEsol, whose conduction band lies too low. So four distorted starting structures were relaxed again at a k-point where that band lies 0.33 eV higher. The lowest structure that kept those electrons localised was relaxed in r²SCAN+rVV10 at the usual k-point, and kept them there too.", "These further numbers aren't settled. A state at a charge of 0 isn't counted, since some of the charge is in a band. If it is counted, then by HSE06's own states, at +1 and 0, (+1/0) lies 0.59 eV inside the conduction band. The energy of so spread an electron depends on the cell. At its one k-point, the perfect crystal's lowest empty level lies 0.79 eV above the conduction-band bottom, and the electron gains up to 0.10 eV by exchange with itself."]}, "run_times": {"this_property": ["Our DFT code, r²SCAN single point, 2 runs (8 atoms): 14 s (50 k-points) and 20 s (200 k-points) on 4 vCPUs.", "Our DFT code, r²SCAN single point with band energies, 3 runs (8 atoms): from 10 s (5×5×5 k-mesh, bands at 4 k-points) to 40 s (96 k-points, bands at 194 k-points) on 4 vCPUs, summing to 67 s.", "Our DFT code, HSE06 single point with band energies (8 atoms, 75 k-points, bands at 1 k-point): 2.0 min on 16 vCPUs (Intel Xeon).", "Our DFT code, HSE06 single point (8 atoms, 75 k-points): 62 s on 16 vCPUs (AMD EPYC).", "Our DFT code, r²SCAN DFPT permittivity and Born charges with their ground state (8 atoms, 48 k-points): 6.6 min on 4 vCPUs (AMD EPYC 9R45).", "Our DFT code, r²SCAN DFPT Γ-point phonons with their ground state (8 atoms, 48 k-points): 29 min on 4 vCPUs (AMD EPYC 9R45).", "pydefect, finite-size charge corrections, 13 runs: 2 s each on 4 vCPUs (AMD EPYC), summing to 26 s.", "Its runs, timed or not, include those on the perfect crystal, and the semilocal search for the defect's structures."]}}